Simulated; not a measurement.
{"formula": "In2GaNpCl6", "space_group": "R3", "property": "magnetic ground state among collinear orders", "method": {"name": "r²SCAN+U (U = 1 eV on Np)", "program": "dft", "known_error": "Our tests don't give its error for the magnetic order of a compound of Np or Pu, and it can choose the wrong order, or give one to a crystal that really has none."}, "notes": ["The moments are spins alone, and a site's is that within a sphere whose radius is about 0.4 of its atom's shortest bond.", "The values with spin–orbit coupling rest on a further run, with no atom moved and the spins started along c. All the others leave it out. A small change in an actinide's spin doesn't show that the coupling matters little.", "The moments on neptunium are the spins alone, without the orbital moment, which opposes the spin and is usually as large or larger. The real moments on neptunium, and their order, may be quite different, or they may vanish.", "With spin–orbit coupling a gap in r²SCAN+U is usually too narrow, so it needn't be nearer the real one than the gap without."], "caution": "Some of these results are doubtful; see the notes after them.", "values": {"magnetic_order": "ferromagnetic", "kind_of_order_is_decided_in_this_method": false, "net_moment_μB_per_formula_unit": 4.0, "magnetisation_T": 0.14, "site_moments_μB": {"Np": 3.69}, "with_spin_orbit": {"sizes_of_spin_moments_μB": {"Np": 3.56}, "net_spin_moment_μB_per_formula_unit": 3.88}, "without_it_on_the_same_k_points": {"sizes_of_spin_moments_μB": {"Np": 3.69}, "net_spin_moment_μB_per_formula_unit": 4.0}, "list_of_orders": [{"order": "parallel spins", "energy_meV_per_magnetic_atom": 0}, {"order": "spins opposed in all of the Np–Np pairs at 7.61 Å", "energy_meV_per_magnetic_atom": 0.1}, {"order": "spins opposed in 2/3 of the Np–Np pairs at 7.61 Å", "energy_meV_per_magnetic_atom": 0.1}, {"order": "spins opposed in 1/3 of the Np–Np pairs at 7.61 Å", "energy_meV_per_magnetic_atom": 0.1}]}, "structure": {"cell": {"a": 7.864, "c": 18.312}, "sites": [["In", "3a", 0, 0, 0], ["In", "3a", 0, 0, 0.4926], ["Ga", "3a", 0, 0, 0.2243], ["Np", "3a", 0, 0, 0.7152], ["Cl", "9b", -0.0052, 0.4162, 0.4549], ["Cl", "9b", 0.0839, 0.6916, 0.2807]], "relaxed_in": "r²SCAN+U (U = 1 eV on Np)", "starting_structure": "a calculated one from the Alexandria database"}, "ground_state": {"method": "r²SCAN+U", "program": "dft", "energy_above_hull_meV_per_atom": 100}, "notes_on_the_results": {"notes": ["By their coarse meshes of k-points, the list's energies can be several meV off.", "The magnetic order is undecided, since the lowest states are too close to rank with confidence. One of them has opposed spins and no net moment, and the values are for another. The spins lie 7.6 Å or more apart and hardly couple, so they would be paramagnetic at all but the lowest temperatures.", "This is the lowest state found from eight collinear starts. The list's distances and energies, per Np, are from rougher runs with fewer k-points, on the structure relaxed from parallel spins. With the full k-points, and relaxed only where that promised a gain, the best other state lies 0.1 meV per Np higher. In the rougher runs, an opposed order at +0.1 meV per Np has a gap in r²SCAN+U that is 0.05 eV wider than parallel spins'.", "The electrons with a U may settle in several states, and this is the lowest that a search found in this cell."]}}